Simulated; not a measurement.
{"formula": "BiFe2ScO6", "space_group": "R3", "property": "dielectric response", "method": {"name": "r²SCAN+U (U = 2.5 eV on Fe) finite displacements for the vibrations and the Born charges, by forces and Berry phases, and HSE06 perturbation theory for the electronic permittivity, at 0 K, in its magnetic order", "program": "dft", "known_error": "In our tests of this method on magnetic insulators in which HSE06 gave a value, most of them with a U, the electronic permittivity was typically 5% from the measured one (12 crystals, whose mean errors reached 10%), and the static one typically 7% (15, many measured at room temperature, whose mean errors reached 21%)."}, "notes": ["Perturbation theory here doesn't take r²SCAN with spin, so the electronic permittivity is HSE06's, on the same structure.", "r²SCAN can greatly overstate the polar distortion of a salt of Pb or Bi, and the frequencies and the static permittivity may then be well off.", "The indices and the reflectance, at normal incidence, hold well below the gap and above the vibrations, and the polarisability is by Clausius and Mossotti's relation. A single permittivity is a mean over directions, and the single index and the reflectance follow from the mean electronic permittivity. The principal indices are listed lowest first, and the birefringence is their spread.", "Tensors have x along a and y in the plane of a and b, and a Born tensor is that of the atom at its site's listed position, with a row for each direction of the field. An element's sites are numbered in the structure's order.", "The listed frequencies are harmonic, at Γ and transverse, with each degenerate set given once. Stability away from Γ wasn't calculated.", "The static permittivity is for a cell that keeps its shape, so it leaves out any part from a piezoelectric strain.", "The values leave out spin–orbit coupling.", "The remaining notes are on the crystal's structure and ground state.", "In our tests on oxides, the gap in r²SCAN with a U missed measured ones by 0.5 eV on average, and was about as often too wide as too narrow.", "r²SCAN+U can choose the wrong magnetic order, or give one to a crystal that really has none."], "structure": {"cell": {"a": 5.388, "c": 13.927}, "sites": [["Bi", "3a", 0, 0, 0], ["Fe", "3a", 0, 0, 0.2227], ["Fe", "3a", 0, 0, 0.7259], ["Sc", "3a", 0, 0, 0.5132], ["O", "9b", 0.0439, 0.6947, 0.7911], ["O", "9b", 0.0958, 0.3546, 0.2891]], "relaxed_in": "r²SCAN+U (U = 2.5 eV on Fe)", "starting_structure": "a calculated one from the Alexandria database"}, "values": {"static_permittivity": 30.9, "electronic_permittivity": 5.82, "ionic_permittivity": 25.1, "refractive_index": 2.41, "principal_refractive_indices": [2.345, 2.444, 2.444], "birefringence": 0.099, "reflectance_below_the_gap": 0.171, "electronic_polarisability_Å3_per_formula_unit": 17.2, "static_permittivity_tensor": [[33.9, 0, 0], [0, 33.9, 0], [0, 0, 24.8]], "electronic_permittivity_tensor": [[5.97, 0, 0], [0, 5.97, 0], [0, 0, 5.5]], "born_charges_e": [{"site": "Bi", "mean": 4.85, "tensor": [[5.23, 0.03, 0], [-0.03, 5.23, 0], [0, 0, 4.09]]}, {"site": "Fe1", "mean": 3.87, "tensor": [[3.94, -0.05, 0], [0.05, 3.94, 0], [0, 0, 3.74]]}, {"site": "Fe2", "mean": 3.92, "tensor": [[4.09, -0.2, 0], [0.2, 4.09, 0], [0, 0, 3.58]]}, {"site": "Sc", "mean": 3.99, "tensor": [[4.04, 0.22, 0], [-0.22, 4.04, 0], [0, 0, 3.89]]}, {"site": "O1", "mean": -2.77, "tensor": [[-3.08, 0.26, 0.22], [0.14, -2.49, 0.65], [0.13, 0.8, -2.75]]}, {"site": "O2", "mean": -2.77, "tensor": [[-2.95, -0.11, 0.53], [0.01, -3.01, -0.54], [0.67, -0.46, -2.35]]}], "infrared_active_frequencies_cm-1": [126, 128, 223, 241, 265, 273, 280, 300, 308, 340, 352, 375, 404, 451, 463, 521, 561, 649], "permittivity_that_each_adds": [6.96, 1.07, 0.11, 0.07, 2.04, 3.21, 4.13, 0.29, 4.89, 0.06, 0.6, 0.63, 0.31, 0.36, 0.11, 0.2, 0.03, 0.01], "other_optical_frequencies_cm-1": [], "highest_polar_longitudinal_frequency_cm-1": 659}, "ground_state": {"method": "r²SCAN+U", "program": "dft", "energy_above_hull_meV_per_atom": 56, "magnetic_order": "ferrimagnetic"}, "notes_on_the_results": {"notes": ["Of the 25.1 that the ions add to the mean permittivity, 6.96 comes from the vibration at 126 cm⁻¹ (kinetic energy 51% Bi, 23% O and 18% Fe), 4.89 from that at 308 cm⁻¹ (50% Sc, 29% O and 20% Fe) and 4.13 from that at 280 cm⁻¹ (60% O and 39% Fe). The polar vibrations' mean frequency, weighted by what each adds and taken over inverse squares, is 189 cm⁻¹.", "The lowest optical vibration's kinetic energy is 51% Bi, 23% O and 18% Fe, and the highest one's 99% O.", "For comparison, the crystal was relaxed again and calculated wholly in PBEsol, with a U of 3.5 eV on Fe. Its volume there is 0.9% smaller. Its gap on the k-mesh is then 1.86 eV. That gives a mean electronic permittivity of 7.64 and a static one of 32.4, with the lowest vibration at 125 cm⁻¹. That relaxation, and any run in PBEsol with phonons or Berry phases, count in this record's times, but not in its values.", "The remaining notes are on the crystal's structure and ground state.", "Its opposed Fe moments are equal, as in an antiferromagnet, and it counts as ferrimagnetic only because no symmetry relates their sites."]}, "run_times": {"this_property": ["r²SCAN+U finite-difference Γ-point phonons with their ground state (10 atoms, 5×5×5 k-mesh, spin-polarised): 2.7 min on 16 vCPUs (Intel Xeon).", "r²SCAN+U single point with Berry-phase polarisation (10 atoms, 6×6×6 k-mesh, spin-polarised): 28 s on 4 vCPUs (Intel Xeon).", "r²SCAN+U single point with Berry-phase polarisation, 20 runs (10 atoms, 6×6×6 k-mesh, spin-polarised): 19 to 42 s each on 16 vCPUs (Intel Xeon), summing to 8.4 min.", "HSE06 single point (10 atoms, 50 k-points, spin-polarised): 16 s on 16 vCPUs (AMD EPYC).", "HSE06 DFPT permittivity and Born charges with their ground state (10 atoms, 50 k-points, further k-points of its own for the field's response, spin-polarised): 5.5 min on 16 vCPUs (Intel Xeon).", "PBEsol+U single point, 2 runs (10 atoms, spin-polarised): 12 s (98 k-points) and 30 s (7×7×7 k-mesh) on 4 vCPUs (Intel Xeon).", "PBEsol+U relaxation (10 atoms, 98 k-points, spin-polarised, 7 steps): 24 s on 4 vCPUs (Intel Xeon).", "PBEsol+U single point with band energies (10 atoms, 7×7×7 k-mesh, bands at 94 k-points, spin-polarised): 17 s on 16 vCPUs (Intel Xeon).", "PBEsol+U single point with band energies, 2 runs (10 atoms, 7×7×7 k-mesh, spin-polarised): 30 s (bands at 37 k-points) and 33 s (bands at 41 k-points) on 4 vCPUs (Intel Xeon).", "PBEsol+U DFPT Γ-point phonons, permittivity and Born charges with their ground state (10 atoms, 5×5×5 k-mesh, further k-points of its own for the field's response, spin-polarised): 47 s on 16 vCPUs (Intel Xeon).", "Together these used 4.9 vCPU-hours."]}}